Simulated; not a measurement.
{"subject": "Diffusion of one Al adatom at an A step (with a square microfacet) of fcc Co(111)", "series": ["Adatoms at an A step (with a square microfacet) of fcc Co(111), in which the adatom changes", "Al adatoms at an A step (with a square microfacet) of metals' close-packed faces, in which the substrate's metal changes"], "substrate": "The cell has Co₈₀ and one adatom, in 10.06 × 10.37 Å at 90°, and is 24.0 Å high. It was cut from the fcc crystal (a = 3.557 Å in RPBE), with close-packed rows along x, and its lowest 40 atoms are held. The slab is the vicinal (3 2 2) face, whose straight steps have no kinks and lie only four or five rows apart. In RPBE the slab's moments of over 0.3 μB are all parallel. The clean slab was relaxed in each semilocal method, also from one random shake, which found nothing lower by over 0.02 eV. No other reconstruction was tried, whatever the real face does.", "method": {"RPBE": "Plane-wave PAW in the DFT code, with a cutoff of 420 eV (the middle of a smooth one), 3 × 3 k-points centred on Γ, Gaussian smearing of 0.15 eV extrapolated to zero, and a dipole correction. Spin is collinear, with a free moment. Each site and saddle is converged to 0.03 eV/Å on DFT's own forces, and each saddle's DFT curvature along its path is negative or nearly zero, unless a doubt says otherwise. Forces had an SCF tolerance of 1e-6 eV an atom, which is looser than the default. Each energy had the default, and the program's search for lower electronic states. In a magnetic slab that search keeps the order of the slab's moments.", "r²SCAN+rVV10": "Converged in the same way at its own lattice constant (-1.5%), with a cutoff of 510 eV. Its points began at RPBE's, and it had no search of its own for other sites or paths.", "search": "The learned potential PET-OMat-S v1.0.0, corrected to this case's 35 RPBE points, proposed the structures. From 17 unlike places it found 4 sites and traced 3 paths between sites, and 1 exchange with one surface atom, of which DFT followed the lowest if it came within about 0.6 eV of the hops. Every energy here is DFT's, but which sites a saddle joins, and the stability of each point in other directions, rest on that corrected potential.", "left_out": "The energies have no zero-point or thermal part, and no spin–orbit coupling. The cell is neutral, and the surface has no defects but those named."}, "known_errors": ["Against 5 measured barriers along steps, r²SCAN+rVV10's median error is 35% (0.27 eV), and against 10 measured Ehrlich–Schwoebel barriers it is 0.15 eV (120% of their mean size), with 0.68 eV the worst. PBEsol's are 39% and 136%, and RPBE's 30% and 98%. Always guessing the median measured value would err by 18% and 0.05 eV (44%), so both miss our marks. It was noticed afterwards that one measured descent probably counts from a trap at the step's brink. Counted so, r²SCAN+rVV10's median error falls to 0.10 eV (85%), which still misses. Real steps have kinks, at which descent can be easier. On flat faces, mostly of metals, r²SCAN+rVV10's barriers have a median error of 26% against 87 measurements, which misses our mark of 20%.", "Against 26 measured adsorption energies of metal atoms, nearly all on metals, r²SCAN+rVV10's median error is 26% (0.53 eV; always guessing the measured median gives 15%), and it binds too strongly in 21. That misses our mark of 10%.", "A harder search from other starts, begun on another potential, was made for 7 random cases of this sort (1 slower one had not ended, and may do worse). It changed none of 27 barriers by over 0.03 eV, and 1 more had a value in only one of the searches. Rearranged structures are only met by chance, and it met one over 0.1 eV below the usual search's lowest in none of those cases.", "In 4 random cases at steps, one more layer with a finer k-mesh and more vacuum changed barriers by a mean of 0.02 eV (4% of their mean size) and at most 0.05 eV, and adsorption energies by a mean of 0.01 eV (1% or less of their mean size) and at most 0.01 eV. It changed one case's Ehrlich–Schwoebel barriers by more, from +0.09 to -0.06 eV by a hop, and from -0.07 to -0.16 by exchange. Wider terraces weren't tried. "], "meanings": "An adsorption energy is from the clean slab and the free atom, and is negative where the atom binds. The terrace's hop runs along the step, between the first and second rows behind the edge's own. A barrier for descending counts from the lowest site at the brink, or from the terrace's if the brink has none. An Ehrlich–Schwoebel barrier is the descent's saddle less that of the terrace's hop. In an exchange the adatom takes the place of an atom of the edge, and pushes it out to the step's foot. Exchange on the terrace and along the foot isn't covered, though on some (100) faces it is the terrace's easier move.", "energies_eV": {"barrier for hopping on the terrace": {"RPBE": 0.029, "r²SCAN+rVV10": 0.132}, "barrier for hopping along the step's foot": {"RPBE": 0.287, "r²SCAN+rVV10": 0.303}, "barrier for descending by a hop": {"RPBE": 0.5, "r²SCAN+rVV10": 0.749}, "Ehrlich–Schwoebel barrier, by a hop": {"RPBE": 0.479, "r²SCAN+rVV10": 0.648}, "barrier for descending by exchange": {"RPBE": 0.336, "r²SCAN+rVV10": 0.48}, "Ehrlich–Schwoebel barrier, by exchange": {"RPBE": 0.315, "r²SCAN+rVV10": 0.378}, "energy at the step's foot, from the terrace": {"RPBE": -0.764}, "adsorption energy at the step's foot": {"RPBE": -3.997, "r²SCAN+rVV10": -4.568}}, "rates_per_second": {"about": "At 25, 100, 250 and 400 °C, for crossing one copy of that saddle from the site that its barrier counts from, by transition-state theory with no tunnelling or recrossing. Every method takes RPBE's prefactors, which treat the adatom alone, on a held slab, as a quantum harmonic oscillator. The prefactors haven't been checked against measurements, and an error of 0.1 eV in a barrier changes a rate 49-fold at 25 °C and 5.6-fold at 400 °C.", "hopping on the terrace": {"prefactor": "2.2e12, 2.2e12, 2.2e12, 2.2e12 (from vibrations of 3.0, 3.5 and 7.9 THz at the site, and 4.8 and 8.0 THz across the saddle)", "RPBE": "7.1e11, 8.9e11, 1.2e12, 1.3e12", "r²SCAN+rVV10": "1.3e10, 3.6e10, 1.2e11, 2.3e11"}, "hopping along the step's foot": {"prefactor": "4.6e12, 4.6e12, 4.6e12, 4.5e12 (from vibrations of 4.4, 6.4 and 7.5 THz at the site, and 5.9 and 7.8 THz across the saddle)", "RPBE": "6.5e7, 6.1e8, 7.8e9, 3.2e10", "r²SCAN+rVV10": "3.5e7, 3.7e8, 5.5e9, 2.4e10"}, "descending by a hop": {"prefactor": "2.8e12, 2.8e12, 2.8e12, 2.8e12 (from vibrations of 2.7, 3.9 and 8.0 THz at the site, and 4.0 and 7.5 THz across the saddle)", "RPBE": "9.8e3, 4.9e5, 4.2e7, 5.0e8", "r²SCAN+rVV10": "6.1e-1, 2.1e2, 1.7e5, 6.8e6"}, "descending by exchange": {"prefactor": "2.2e12, 2.2e12, 2.2e12, 2.2e12 (assumed to be that for hopping on the terrace, so these rates may be tenfold off or more)", "RPBE": "4.6e6, 6.4e7, 1.3e9, 6.7e9", "r²SCAN+rVV10": "1.7e4, 7.3e5, 5.2e7, 5.6e8"}}, "sites_and_saddles_in_RPBE": {"terrace site": {"nearest_neighbours_A": "1 Co at 2.39, 2 Co at 2.43", "distance_beyond_the_edge's_row_A": -3.48, "height_over_the_edge's_row_A": 1.94, "most_displaced_atom_of_the_slab": "Co, by 0.06 Å", "adatom's_Bader_charge_e": 0.84, "adatom's_Hirshfeld_moment_muB_along_the_top_layer's": 0.02, "change_in_the_work_function_eV": -0.27, "atoms_around_the_adatom_A": "Al 0.00 0.00 0.00; Co 0.00 -1.77 -1.61; Co -1.28 0.43 -2.02; Co 1.28 0.43 -2.02; Co -2.50 -1.70 -1.59; Co 2.51 -1.70 -1.59; Co 0.00 2.54 -2.43; Co -1.26 -1.41 -3.69; Co 1.26 -1.41 -3.69; Co 0.00 0.73 -4.11"}, "saddle on the terrace": {"energy_over_the_terrace_site_eV": 0.029, "nearest_neighbours_A": "1 Co at 2.34, 1 Co at 2.35, 1 Co at 2.74", "distance_beyond_the_edge's_row_A": -3.12, "height_over_the_edge's_row_A": 1.93, "most_displaced_atom_of_the_slab": "Co, by 0.10 Å", "adatom's_Bader_charge_e": 0.83, "adatom's_Hirshfeld_moment_muB_along_the_top_layer's": 0.0, "change_in_the_work_function_eV": -0.27, "adatom's_rough_share_of_the_motion_along_the_path": 0.95, "atoms_around_the_adatom_A": "Al 0.00 0.00 0.00; Co -0.75 -1.44 -1.68; Co 0.59 0.83 -2.12; Co 1.78 -1.32 -1.61; Co -1.93 0.76 -2.02; Co 0.54 -3.45 -1.27; Co 3.07 0.79 -2.08; Co -3.23 -1.36 -1.66; Co -0.71 2.91 -2.50; Co 0.55 -1.05 -3.74"}, "site at the brink": {"energy_over_the_terrace_site_eV": 0.008, "nearest_neighbours_A": "2 Co at 2.39, 1 Co at 2.49", "distance_beyond_the_edge's_row_A": -1.54, "height_over_the_edge's_row_A": 1.95, "most_displaced_atom_of_the_slab": "Co, by 0.04 Å", "adatom's_Bader_charge_e": 0.82, "adatom's_Hirshfeld_moment_muB_along_the_top_layer's": 0.04, "change_in_the_work_function_eV": -0.25, "atoms_around_the_adatom_A": "Al 0.00 0.00 0.00; Co 1.29 0.20 -2.00; Co -1.29 0.20 -2.00; Co 0.00 -1.92 -1.59; Co 0.00 2.31 -2.38; Co -2.50 -1.89 -1.59; Co 2.50 -1.89 -1.59; Co 0.00 0.50 -4.08; Co -2.52 2.32 -2.41; Co 2.52 2.32 -2.41"}, "saddle of the descent by a hop": {"energy_over_the_terrace_site_eV": 0.508, "nearest_neighbours_A": "2 Co at 2.38", "distance_beyond_the_edge's_row_A": 0.95, "height_over_the_edge's_row_A": 1.75, "most_displaced_atom_of_the_slab": "Co, by 0.04 Å", "adatom's_Bader_charge_e": 0.73, "adatom's_Hirshfeld_moment_muB_along_the_top_layer's": -0.1, "change_in_the_work_function_eV": -0.17, "adatom's_rough_share_of_the_motion_along_the_path": 0.97, "atoms_around_the_adatom_A": "Al 0.00 0.00 0.00; Co 1.28 0.62 -1.91; Co -1.28 0.61 -1.91; Co 0.00 2.68 -2.26; Co 1.26 -1.30 -3.45; Co -1.26 -1.30 -3.45; Co 0.00 0.85 -3.98"}, "saddle of the descent by exchange": {"energy_over_the_terrace_site_eV": 0.344, "nearest_neighbours_A": "1 Co at 2.37, 1 Co at 2.39, 1 Co at 2.48, 1 Co at 2.62", "distance_beyond_the_edge's_row_A": -0.63, "height_over_the_edge's_row_A": 1.39, "most_displaced_atom_of_the_slab": "Co, by 1.16 Å, with its neighbours 1 Co at 2.20, 1 Co at 2.32, 1 Al at 2.37, 1 Co at 2.49, 1 Co at 2.62 Å", "adatom's_Bader_charge_e": 0.9, "adatom's_Hirshfeld_moment_muB_along_the_top_layer's": -0.11, "change_in_the_work_function_eV": -0.1, "adatom's_rough_share_of_the_motion_along_the_path": 0.28, "atoms_around_the_adatom_A": "Al 0.00 0.00 0.00; Co -0.77 -1.89 -1.20; Co 1.10 1.35 -1.64; Co -1.46 1.22 -1.60; Co 2.20 -0.80 -1.18; Co -2.80 -0.77 -1.17; Co 1.02 -0.64 -3.22; Co -1.44 -0.65 -3.26; Co -0.21 3.36 -2.06; Co -0.21 1.50 -3.71; Co 3.57 1.21 -1.64; Co -0.09 -2.88 -3.05"}, "site at the step's foot": {"energy_over_the_terrace_site_eV": -0.764, "nearest_neighbours_A": "3 Co at 2.47, 2 Co at 2.54", "distance_beyond_the_edge's_row_A": 2.22, "height_over_the_edge's_row_A": 0.01, "most_displaced_atom_of_the_slab": "Co, by 0.08 Å", "adatom's_Bader_charge_e": 0.97, "adatom's_Hirshfeld_moment_muB_along_the_top_layer's": -0.12, "change_in_the_work_function_eV": -0.04, "atoms_around_the_adatom_A": "Al 0.00 0.00 0.00; Co 1.31 0.29 -2.07; Co -1.32 0.29 -2.07; Co 0.00 -1.85 -1.64; Co 1.25 2.17 -0.42; Co -1.26 2.17 -0.42; Co 0.00 2.44 -2.49; Co 2.51 -1.84 -1.66; Co -2.51 -1.84 -1.66"}, "saddle along the step's foot": {"energy_over_the_terrace_site_eV": -0.477, "nearest_neighbours_A": "1 Co at 2.35, 1 Co at 2.47, 2 Co at 2.59", "distance_beyond_the_edge's_row_A": 2.52, "height_over_the_edge's_row_A": -0.01, "most_displaced_atom_of_the_slab": "Co, by 0.22 Å", "adatom's_Bader_charge_e": 0.88, "adatom's_Hirshfeld_moment_muB_along_the_top_layer's": -0.14, "change_in_the_work_function_eV": -0.05, "adatom's_rough_share_of_the_motion_along_the_path": 0.95, "atoms_around_the_adatom_A": "Al 0.00 0.00 0.00; Co 0.00 0.64 -2.26; Co 0.00 2.43 -0.48; Co -1.24 -1.54 -1.67; Co 1.24 -1.54 -1.67; Co 2.50 0.58 -2.03; Co -2.50 0.58 -2.03; Co -2.49 2.46 -0.46; Co 2.49 2.46 -0.46; Co 0.00 -3.68 -1.28; Co -1.27 2.74 -2.54; Co 1.27 2.74 -2.54; Co 0.00 -1.25 -3.81"}}, "clean_surface": {"work_function_eV": {"RPBE": 4.56, "r²SCAN+rVV10": 4.88}, "largest_Hirshfeld_moment_of_an_atom_muB": {"RPBE": 1.95, "r²SCAN+rVV10": 1.96}}, "free_atom": {"moment_muB": {"RPBE": 1.0, "r²SCAN+rVV10": 1.0}}, "run_times": ["r²SCAN+rVV10 relaxation of a bulk metal in the DFT code (1 atoms): 13 s on 8 vCPUs (AMD EPYC).", "r²SCAN+rVV10 relaxation of a clean slab (80 atoms): 780 s on 16 vCPUs (AMD EPYC).", "RPBE relaxation of a bulk metal in the DFT code (1 atoms): 6 s on 8 vCPUs (AMD EPYC).", "RPBE relaxation of a clean slab, 2 runs (80 atoms): 115 to 316 s each on 16 vCPUs (AMD EPYC, AMD EPYC 9755).", "search for sites and paths on the learned potential PET-OMat-S v1.0.0 (81 atoms): 143 s on 8 vCPUs (AMD EPYC).", "RPBE single points that steer the search in the DFT code, 7 runs (81 atoms): 12 to 28 s each on one H100.", "search for sites and paths on the learned potential PET-OMat-S v1.0.0, corrected to the DFT points so far, 4 runs (81 atoms): 128 to 360 s each on 8 vCPUs (AMD EPYC, Intel Xeon).", "RPBE points that settle a minimum, and its search for lower states, in the DFT code, 4 runs (81 atoms): 28 to 37 s each on one H100.", "RPBE points that settle a saddle, and its search for lower states, in the DFT code, 4 runs (81 atoms): 31 to 56 s each on one H100.", "RPBE single point of a clean slab, with the search for lower states, in the DFT code (80 atoms): 1,162 s on 16 vCPUs (Intel Xeon).", "RPBE states of a free atom in the DFT code (1 atoms): 41 s on 8 vCPUs (AMD EPYC).", "RPBE single points for the adatom's vibrations in the DFT code, 6 runs (81 atoms): 31 to 37 s each on one H100.", "r²SCAN+rVV10 single point of a clean slab, with the search for lower states, in the DFT code (80 atoms): 1,119 s on 16 vCPUs (AMD EPYC).", "r²SCAN+rVV10 states of a free atom in the DFT code (1 atoms): 249 s on 8 vCPUs (AMD EPYC).", "r²SCAN+rVV10 points that settle a minimum, and its search for lower states, in the DFT code, 3 runs (81 atoms): 50 to 89 s each on one H100.", "r²SCAN+rVV10 points that settle a saddle, and its search for lower states, in the DFT code, 4 runs (81 atoms): 47 to 104 s each on one H100."]}